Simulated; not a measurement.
{"formula": "Tl2Sc2UTe6", "space_group": "C2/m", "property": "orbital make-up of the electronic states", "method": {"name": "r²SCAN+rVV10, with Löwdin's projections of the states", "program": "our DFT code", "known_error": "In our tests on 61 crystals, our DFT code and VASP agreed within 0.05 eV on a centre and 1 point on a share nine times in ten, but another choice of orbitals often changes a share by 10 to 60% of itself, and typically moves a centre by 0.1 eV, or by 0.3 for an early metal's d and 0.7 for a metal's p."}, "notes": ["Our DFT code projects the states on free atoms' orbitals, made orthogonal by Löwdin's method, and our own script averages over energy, so counts and shares are approximate.", "A shell's centre is the mean energy of the middle 80% of its filled states, over all its element's atoms, and its marks are the means around their 10% and 90% points. Its count includes its share of the bonds, so a formally empty shell has one too.", "Energies are from the valence-band top, and states are counted down to −12 eV, or −17 for Tl 6s, Tl 6p, Sc 3d, U 6d, Te 5s and Te 5p. A shell may have gaps between its marks, so its centre is a mean and needn't be a level. Weight in a distant band can pull a mark far out, and the centre too.", "In reality the 5f states of U are much changed by spin–orbit coupling and by correlation, which are left out, so their figures are only a rough guide.", "The shares of the highest filled and the lowest empty state are means over any states that are degenerate with them. Those within 0.3 eV can differ, since a flatter band nearby can outweigh that state.", "The rest of the states lies in shells that aren't named, such as most elements' outer s, or in no orbital, as between the atoms. Most metals' empty p shells aren't projected on, so their neighbours' counts and shares take in part of that weight.", "The d shells of Sc and U are wide enough to take in part of the neighbours' states, so their weight in the filled states can be too high.", "These states are calculated without spin–orbit coupling, which would split Te 5p and Tl 6p.", "The remaining notes are on the crystal's structure and ground state.", "A partly filled 5f shell has several states in r²SCAN, and a calculation can end in one that is up to 0.1 eV per atom above the lowest, with another gap and another ranking of the magnetic orders.", "The ground state's moments on uranium are the spins alone, without the orbital moments that spin–orbit coupling brings. The real moments on uranium, and their order, may be quite different, or they may vanish.", "With moments on an open 5f shell, the gap in r²SCAN+rVV10 was typically one to two thirds of HSE06's in our tests, both without spin–orbit coupling, which may narrow them.", "With spin–orbit coupling a gap in r²SCAN+rVV10 is usually too narrow, so it needn't be nearer the real one than the gap without.", "r²SCAN+rVV10 can choose the wrong magnetic order, or give one to a crystal that really has none."], "caution": "The crystal's structure or ground state is in some doubt; see the notes after the results.", "structure": {"cell": {"a": 7.332, "b": 12.832, "c": 8.432, "beta": 106.8}, "sites": [["Tl", "4g", 0, 0.1609, 0], ["Sc", "4h", 0, 0.3308, 0.5], ["U", "2c", 0, 0, 0.5], ["Te", "4i", 0.2795, 0, 0.2914], ["Te", "8j", 0.242, 0.1714, 0.7104]], "relaxed_in": "r²SCAN+rVV10", "starting_structure": "a calculated one from the Alexandria database"}, "values": {"filled_shells": {"Tl 6s": {"electrons_per_atom": 1.9, "centre_eV": -4.9, "lower_mark_eV": -6.2, "upper_mark_eV": -1.2}, "Tl 6p": {"electrons_per_atom": 1.1, "centre_eV": null, "lower_mark_eV": null, "upper_mark_eV": -1.6}, "Sc 3d": {"electrons_per_atom": 1.7, "centre_eV": -2.09, "lower_mark_eV": null, "upper_mark_eV": -1.1}, "U 6d": {"electrons_per_atom": 2.5, "centre_eV": null, "lower_mark_eV": null, "upper_mark_eV": -1.4}, "U 5f": {"electrons_per_atom": 2.9, "centre_eV": -0.65, "lower_mark_eV": -1.8, "upper_mark_eV": -0.2}, "Te 5s": {"electrons_per_atom": 1.7, "centre_eV": -10.66, "lower_mark_eV": -11.4, "upper_mark_eV": -9.2}, "Te 5p": {"electrons_per_atom": 4.5, "centre_eV": -2.18, "lower_mark_eV": -3.8, "upper_mark_eV": -1.0}}, "shares_within_0.3_eV_of_the_valence_band_top_percent": {"U 5f": 64, "Te 5p": 27, "Sc 3d": 4, "Tl 6s": 3, "Tl 6p": 1, "U 6d": 1, "the rest": 1}, "shares_within_0.3_eV_of_the_conduction_band_bottom_percent": {"U 5f": 70, "Te 5p": 15, "Sc 3d": 9, "Tl 6p": 2, "the rest": 2}, "shares_of_the_highest_filled_state_percent": {"Te 5p": 50, "U 5f": 45, "Sc 3d": 2, "Tl 6s": 2, "the rest": 1}, "shares_of_the_lowest_empty_state_percent": {"U 5f": 77, "Sc 3d": 12, "Te 5p": 6, "Tl 6p": 2, "Te 5s": 1, "the rest": 2}}, "ground_state": {"method": "r²SCAN+rVV10", "program": "our DFT code", "energy_above_hull_meV_per_atom": 36, "magnetic_order": "antiferromagnetic"}, "notes_on_the_results": {"notes": ["Part of Tl 6p lies far down, among the s bands, which pull its lower mark down to −10.8 eV, and can pull its centre too, which comes out at −4.25 eV, so neither is given as a value.", "Part of U 6d lies far down, among the s bands, which pull its lower mark down to −10.6 eV, and can pull its centre too, which comes out at −3.43 eV, so neither is given as a value.", "Part of Sc 3d lies far down, among the s bands, which pull its lower mark down to −6.5 eV, so that isn't given as a value.", "The remaining notes are on the crystal's structure and ground state.", "In its magnetic order, a distortion strains the crystal by up to 0.4%, which is averaged out in the structure that is given.", "The ground state's band edges weren't searched for again with spin–orbit coupling, so its gap with that may be too wide."]}, "run_times": {"this_property": ["Our DFT code, r²SCAN+rVV10 single point with density of states (22 atoms, 48 k-points, 280-point k-mesh for the density of states, spin-polarised): 30 min on 16 vCPUs (Intel Xeon)."]}}